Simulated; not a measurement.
{"formula": "Ag(AsF6)F", "space_group": "Pnma", "property": "surface energy and band edges", "of": {"face": "(0 1 0)", "termination": "2 F, with AgAsF3 at 1.23 Å beneath it as cut"}, "method": {"name": "r²SCAN on a slab, with HSE06 for the band edges that are marked so", "program": "dft", "known_error": "Magnets with a gap are untested, and on ten faces of other crystals ionisation energies were on average 0.8 eV too low in r²SCAN and 0.4 eV off in HSE06, and up to 1.7 and 1.1 too low."}, "notes": ["The slab was started in the crystal's magnetic order, and no other was tried at the face.", "The moments are sizes, for each element's outermost atoms, however deep those lie. Each is within a sphere whose radius is about 0.4 of its atom's shortest bond, so a change in that bond at the face changes the value by that alone.", "The cut breaks 5.4 Ag–F (2.39 Å) bonds per nm², for the two new faces together.", "The slab's atoms weren't shaken in DFT, so any distortion that orders the orbitals at the face may have been missed. In our tests with a U on six faces whose ions have a choice of orbitals, shaking lowered two surface energies, by 12 and 23%.", "The slab is bare and stoichiometric. A learned potential (PET-OMat) chose its cut and starting positions, from which r²SCAN relaxed it, with its middle held. A reconstruction may have been missed.", "The remaining notes are on the crystal's structure and ground state.", "r²SCAN can choose the wrong magnetic order, or give one to a crystal that really has none."], "caution": "Some of these results are doubtful; see the notes after them.", "values": {"surface_energy_J_per_m2": 0.11, "ionisation_energy_eV": 9.08, "electron_affinity_eV": 8.02, "ionisation_energy_hse06_eV": 10.32, "electron_affinity_hse06_eV": 7.38, "gap_at_face_eV": 1.06, "tensile_surface_stress_averaged_over_directions_N_per_m": 0.1, "outer_atoms_move_out_from_slab_middle_A": {"F": {"least": -0.07, "greatest": 0.07}}, "moment_within_spheres_of_topmost_atoms_μB": {"Ag": 0.46}, "their_moment_within_spheres_in_the_crystal_μB": {"Ag": 0.47}}, "structure": {"cell": {"a": 7.645, "b": 7.052, "c": 9.775}, "sites": [["Ag", "4c", 0.1367, 0.25, 0.2425], ["As", "4c", 0.3053, 0.25, 0.5601], ["F", "4c", 0.0134, 0.25, 0.0164], ["F", "4c", 0.1035, 0.25, 0.6334], ["F", "4c", 0.3899, 0.25, 0.1839], ["F", "8d", 0.1215, 0.5747, 0.1718], ["F", "8d", 0.2397, 0.0771, 0.4412]], "relaxed_in": "r²SCAN", "starting_structure": "a measured one from the Crystallography Open Database", "slab": {"atoms": 108, "thickness_A": 21.2, "surface_cell": {"a": 7.64, "b": 9.77, "gamma": 90.0}}}, "ground_state": {"method": "r²SCAN", "program": "dft", "energy_above_hull_meV_per_atom": 0, "magnetic_order": "antiferromagnetic"}, "notes_on_the_results": {"notes": ["The face is weakly bound and r²SCAN lacks long-range dispersion forces, so its surface energy may be too low.", "The remaining notes are on the crystal's structure and ground state.", "Without a U, the gap in r²SCAN of a compound with moments on an open d shell can be several times too narrow."]}, "run_times": {"this_property": ["The learned potential PET-OMat, first guess at the structure, which DFT may not use (36 atoms): 11 s on 4 vCPUs (AMD EPYC).", "The learned potential PET-OMat, screening and relaxations of candidate slabs, 4 runs: from 2.5 min (at most 96 atoms, 1 face) to 15 min (at most 200 atoms, 8 faces) on 16 vCPUs, summing to 27 min.", "r²SCAN relaxation in a fixed cell, 8 runs (spin-polarised, cell with vacuum): from 1.7 min (72 atoms, 6 k-points, 6 steps) to 6.9 min (108 atoms, 12 k-points, 7 steps) on 16 vCPUs (AMD EPYC), summing to 28 min.", "r²SCAN single point, 15 runs (spin-polarised): from 22 s (36 atoms, 36 k-points) to 3.5 min (108 atoms, 16 k-points, cell with vacuum) on 16 vCPUs (AMD EPYC), summing to 21 min.", "r²SCAN single point with band energies, 5 runs (spin-polarised): from 16 s (36 atoms, 3×3×3 k-mesh, bands at 1 k-point) to 7.0 min (108 atoms, 16 k-points, bands at 16 k-points, cell with vacuum) on 16 vCPUs (AMD EPYC), summing to 23 min.", "HSE06 single point with band energies (36 atoms, 3×3×3 k-mesh, bands at 4 k-points, spin-polarised): 65 s on 32 vCPUs (AMD EPYC).", "HSE06 single point, 4 runs (72 atoms, spin-polarised, cell with vacuum): from 2.2 min (2 k-points) to 14 min (9 k-points) on 16 vCPUs (AMD EPYC), summing to 29 min.", "Together these used 35 vCPU-hours.", "These runs were for 4 cuts of its faces together."]}}